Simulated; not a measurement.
{"formula": "CsCrP2O2Se4S", "space_group": "C2", "property": "relaxed structure and formation energy", "method": {"name": "r²SCAN+rVV10", "program": "dft"}, "notes": ["DFT took every step of the relaxation. No distortion of lower symmetry was looked for, except any that an order of spins or orbitals brings, so the crystal may be unstable against one.", "The hull is built from a list of measured and predicted phases of these elements, in the same method. Most of those were relaxed by a learned potential and then loosely by DFT, which in a few left the potential's cell as it was.", "In our tests the cohesive energies of 22 transition metals missed by 0.4 eV per atom on average, and a compound carries its elements' errors in proportion.", "A label such as Se1 counts that element's sites, in the structure's order.", "Our list of phases has no other structure of this formula, so none was compared.", "Its gap is called direct or indirect in the zone of the magnetic cell, which is twice as large as the crystal's primitive cell and folds its bands.", "Without a U, the gap in r²SCAN+rVV10 of a compound with moments on an open d shell can be several times too narrow.", "r²SCAN+rVV10 can choose the wrong magnetic order, or give one to a crystal that really has none."], "caution": "Some of these results are doubtful; see the notes after them.", "structure": {"cell": {"a": 9.237, "b": 13.642, "c": 4.226, "beta": 93.69}, "sites": [["Cs", "2a", 0, 0, 0], ["Cr", "2b", 0, 0.7389, 0.5], ["P", "4c", 0.2085, 0.29, 0.3051], ["O", "4c", 0.1558, 0.8428, 0.5298], ["Se", "4c", 0.1224, 0.417, 0.9758], ["Se", "4c", 0.1849, 0.6648, 0.9242], ["S", "2b", 0, 0.2383, 0.5]], "relaxed_in": "r²SCAN+rVV10", "before_relaxation": {"source": "a calculated one from the Open Quantum Materials Database", "space_group": "C2", "cell": {"a": 9.037, "b": 13.253, "c": 5.352, "beta": 91.85}, "sites": [["Cs", "2a", 0, 0, 0], ["Cr", "2b", 0, 0.7339, 0.5], ["P", "4c", 0.2057, 0.2714, 0.31], ["O", "4c", 0.1714, 0.836, 0.5506], ["Se", "4c", 0.1269, 0.3808, 0.9881], ["Se", "4c", 0.1648, 0.6375, 0.8213], ["S", "2b", 0, 0.2262, 0.5]]}}, "values": {"formation_energy_eV_per_atom": -0.764, "energy_above_hull_meV_per_atom": 377, "cohesive_energy_eV_per_atom": 3.6, "band_gap_eV": 0.4, "gap_is_direct": false, "least_direct_gap_eV": 0.42, "density_g_per_cm3": 3.92, "volume_Å3_per_atom": 24.16, "magnetic_order": "antiferromagnetic", "kind_of_order_is_decided_in_this_method": true, "net_moment_μB_per_formula_unit": 0.0, "dimensions_of_bonding": 3, "is_polar": true, "nearest_neighbours_Å": {"P–O": 1.57, "Cr–O": 2.02, "P–Se": 2.22, "P–S": 2.26, "Se–Se": 2.28, "Cs–O": 3.31}, "neighbours": {"Cs": "4 O (2 at 3.31 and 2 at 3.36 Å), 4 Se (2 at 3.66 and 2 at 3.68 Å) and 2 S at 3.88 Å", "Cr": "2 O at 2.02 Å (91° apart) and 4 Se (2 at 2.60 and 2 at 3.22 Å) [distorted CrO₂Se₄ trigonal prism]", "P": "1 O at 1.57 Å, 2 Se at 2.22 and 2.33 Å and 1 S at 2.26 Å", "O": "1 P at 1.57 Å, 1 Cr at 2.02 Å (P–O–Cr 105°) and 2 Cs at 3.31 and 3.36 Å", "Se1": "1 Se at 2.28 Å, 1 P at 2.33 Å (Se–Se–P 104°) and 1 Cs at 3.66 Å", "Se2": "1 P at 2.22 Å, 2 Cr at 2.60 and 3.22 Å and 1 Cs at 3.68 Å", "S": "2 P at 2.26 Å (144° apart) and 2 Cs at 3.88 Å"}, "shortest_distances_of_other_pairs_Å": {"Cr–P": 2.85, "Cs–P": 4.19}, "lowest_mixture_of_other_formulas": [{"formula": "CsCrP2Se7", "space_group": "C2", "share_of_atoms": 0.571, "formation_energy_eV_per_atom": -0.546, "structure_is_from": "OQMD"}, {"formula": "CsCrP2O7", "space_group": "P2_1/c", "share_of_atoms": 0.286, "formation_energy_eV_per_atom": -2.529, "structure_is_from": "the Materials Project"}, {"formula": "CsCrP2S7", "space_group": "C2", "share_of_atoms": 0.143, "formation_energy_eV_per_atom": -0.748, "structure_is_from": "the Materials Project"}], "energy_above_that_mixture_meV_per_atom": 377, "lower_form_from_a_second_start": {"space_group": "C2", "cell": {"a": 8.477, "b": 12.269, "c": 5.717, "beta": 112.25}, "sites": [["Cs", "2a", 0, 0, 0], ["Cr", "2b", 0, 0.7203, 0.5], ["P", "4c", 0.2551, 0.2233, 0.7248], ["O", "4c", 0.1613, 0.8113, 0.3827], ["Se", "4c", 0.128, 0.5713, 1.3262], ["Se", "4c", 0.2591, 0.7661, 0.9145], ["S", "2b", 0, 0.1665, 0.5]]}}, "notes_on_the_results": {"notes": ["The crystal's relaxation moved far from the starting structure.", "Through its 2 O and 4 Se, Cr shares edges with 2 Cr and 2 P, and corners with 2 P. Through its 1 O, 2 Se and 1 S, P shares an edge with 1 Cr, and corners with 1 Cr and 1 P (P–S–P 144°). That count leaves out Cs.", "Started from a learned potential's guess instead, DFT relaxes the crystal into another form, with space group C2 and 25.01 Å³ per atom, which is 192 meV per atom lower, and which the energy above the hull doesn't count. That form is antiferromagnetic, with moments of up to 2.56 μB within atomic spheres.", "Neighbours in that form: Cs has 2 O at 3.12 Å (84° apart), 2 S at 3.51 Å and 6 Se (2 at 3.76, 2 at 3.78 and 2 at 4.04 Å) [2 more Se at 4.32 Å]. Cr has 2 O at 2.06 Å (114° apart) and 4 Se (2 at 2.51 and 2 at 2.61 Å). P has 1 O at 1.54 Å, 1 S at 2.17 Å and 2 Se at 2.17 and 2.18 Å. O has 1 P at 1.54 Å, 1 Cr at 2.06 Å (P–O–Cr 102°) and 1 Cs at 3.12 Å. Se1 has 1 P at 2.18 Å, 1 Cr at 2.51 Å (P–Se–Cr 74°) and 1 Cs at 4.04 Å. Se2 has 1 P at 2.17 Å, 1 Cr at 2.61 Å (P–Se–Cr 119°) and 2 Cs at 3.76 and 3.78 Å. S has 2 P at 2.17 Å (143° apart) and 2 Cs at 3.51 Å. The shortest Cr–P distance is 2.83 Å and Cs–P 3.98 Å.", "The other values and the later notes are of the crystal, and not of that form.", "The formation energy is relative to bcc Cs, antiferromagnetic bcc Cr, black P (measured enthalpies usually start from red P or else from white P, which lies higher), O₂ molecules, trigonal Se and orthorhombic S₈."], "on_the_method": {"known_error": "On compounds with a large volume per atom in our tests, it missed measured formation enthalpies by 0.06 eV per atom and volumes by 1.7% on average. Its competing phases and elements may have used any of our builds. Put on one zero, their energies agreed within 0.13 meV per atom in nine of ten, but about one magnetic run in fifty ended in another state."}}, "run_times": {"relaxation_and_ground_state": ["The learned potential PET-OMat, first guess at the structure, which DFT may not use (11 atoms): 9 s on 4 vCPUs (Intel Xeon).", "r²SCAN+rVV10 single point, 8 runs (11 atoms): from 15 s (45 k-points, light settings) to 93 s (45 k-points, spin-polarised, light settings) on 4 vCPUs (Intel Xeon), summing to 5.1 min.", "r²SCAN+rVV10 single point, 26 runs (spin-polarised): from 12 s (22 atoms, 3×3×3 k-mesh, light settings) to 2.4 min (22 atoms, 80 k-points) on 16 vCPUs, summing to 16 min.", "r²SCAN+rVV10 relaxation, 7 runs (spin-polarised): from 32 s (11 atoms, 72 k-points, 2 steps) to 1.8 min (22 atoms, 36 k-points, 8 steps) on 16 vCPUs (Intel Xeon), summing to 7.0 min.", "r²SCAN+rVV10 single point with band energies, 3 runs (22 atoms, 180 k-points, spin-polarised): from 81 s (bands at 94 k-points) to 3.5 min (bands at 45 k-points) on 16 vCPUs, summing to 6.5 min.", "Together these used 8.1 vCPU-hours."]}}